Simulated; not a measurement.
{"formula": "Ni3Ga", "space_group": "P6_3/mmc", "property": "electric field gradients and quadrupole couplings", "method": {"name": "r²SCAN", "program": "our DFT code", "known_error": "In our tests on 74 crystals, none a known magnet or with a U, 83 quadrupole couplings lay typically 10% from the measured ones, but small ones can be far off, and in four salts with nearly degenerate d orbitals Fe's Mössbauer splittings were mostly 1.6 to 3 times too large."}, "notes": ["The gradients are for atoms at rest. Vzz is the tensor's principal value of largest size. A coupling is the size of eQVzz/h, for the isotope's tabulated quadrupole moment Q (Stone, IAEA, INDC(NDS)-0833, 2021).", "The gradient at Ni is less sure than the known error says. In our repeats of gradients over 0.3 × 10²¹ V/m² that passed our other checks, our DFT code's and VASP's sizes differed by over a quarter at 17 of 48 sites of Ni and 12 of 44 of Ir, against 4% of all others."], "caution": "Some of these results are doubtful; see the notes after them.", "values": {"sites": {"Ni": {"Vzz_1e21_V_per_m2": -2.81, "asymmetry": 0.32, "isotope": "61Ni", "quadrupole_coupling_size_MHz": 11.0, "highest_NQR_line_MHz": 5.6}, "Ga": {"Vzz_1e21_V_per_m2": -0.94, "asymmetry": 0.39, "Vzz_axis": "along c", "isotope": "69Ga", "quadrupole_coupling_size_MHz": 3.87, "highest_NQR_line_MHz": 1.99}}}, "structure": {"cell": {"a": 5.038, "c": 4.038}, "sites": [["Ni", "6h", 0.8358, 0.6716, 0.25], ["Ga", "2c", "1/3", "2/3", 0.25]], "relaxed_in": "r²SCAN", "starting_structure": "a calculated one from the Open Quantum Materials Database"}, "ground_state": {"method": "r²SCAN", "program": "our DFT code", "energy_above_hull_meV_per_atom": 14, "magnetic_order": "antiferromagnetic", "kind_of_order_is_decided_in_this_method": false}, "notes_on_the_results": {"notes": ["By Löwdin's projections, Ga's p orbital along the axis of Vzz holds 0.93 electrons, and the two across it 0.89 each on average. These counts move charge from anions to cations, so they compare only between sites with like neighbours, and to about 0.03 electron. In our tests an imbalance of under 0.2 electron followed the gradient poorly.", "At Ni, a coarser mesh of k-points may change the gradient by up to a quarter, or by 0.04 × 10²¹ V/m² where it is small.", "The gradients are those of the magnetic state, whose order, uneven filling of the orbitals or slight distortion can give a site a gradient or an asymmetry that the structure's symmetry forbids. Where it makes a site's atoms differ, the largest is given. Vzz runs from −2.81 to −2.44 at Ni. An NQR line leaves out the hyperfine field of that order, which would split it.", "The remaining notes are on the crystal's structure and ground state.", "The crystal lies 14 meV per atom above another structure of this formula, one from the Materials Project in space group Pm-3m.", "The magnetic order is undecided, since the lowest states are too close to rank with confidence. DFT often gives a metal weak moments that the real one lacks, so this one's may not be real.", "In its magnetic order, a distortion strains the crystal by up to 0.3%, which is averaged out in the structure that is given."]}, "run_times": {"this_property": ["Our DFT code, r²SCAN single point with electric field gradients, 2 runs (16 atoms, spin-polarised): 24 s (504 k-points) and 33 s (990 k-points) on 16 vCPUs (AMD EPYC).", "Our DFT code, r²SCAN single point (16 atoms, 600 k-points, spin-polarised): 30 s on 16 vCPUs (AMD EPYC).", "Together these used 23 vCPU-minutes."]}}